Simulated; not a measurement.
{"formula": "C16H15NO3S2", "space_group": "P-1", "property": "band gap", "method": {"name": "HSE06, without phonons or spin–orbit coupling, but for the values that name the coupling", "program": "dft", "known_error": ""}, "notes": ["Coordinates of k are in the reciprocal axes of the conventional cell."], "structure": {"cell": {"a": 8.601, "b": 9.143, "c": 11.012, "alpha": 105.73, "beta": 92.1, "gamma": 111.53}, "sites": [["C", "2i", 0.0003, 0.1429, 0.1367], ["C", "2i", 0.077, 0.3285, 0.5622], ["C", "2i", 0.0824, 0.3418, 0.6922], ["C", "2i", 0.0838, 0.7071, 0.5193], ["C", "2i", 0.154, 0.9687, 0.852], ["C", "2i", 0.1641, 0.1563, 0.1818], ["C", "2i", 0.2247, 0.3454, 0.5083], ["C", "2i", 0.2303, 0.3688, 0.766], ["C", "2i", 0.2428, 0.8203, 0.9587], ["C", "2i", 0.292, 0.9473, 0.9064], ["C", "2i", 0.3254, 0.2574, 0.1756], ["C", "2i", 0.3409, 0.0897, 0.2846], ["C", "2i", 0.3729, 0.37, 0.5802], ["C", "2i", 0.3746, 0.3807, 0.7087], ["C", "2i", 0.3797, -0.0052, 0.3613], ["C", "2i", 0.439, 0.2148, 0.2423], ["H", "2i", 0.0302, 0.6673, 0.2639], ["H", "2i", 0.0587, 0.6507, 0.5959], ["H", "2i", 0.1484, 0.8405, 0.5656], ["H", "2i", 0.165, 0.0624, 0.8064], ["H", "2i", 0.1698, 0.665, 0.4632], ["H", "2i", 0.2237, 0.3407, 0.4088], ["H", "2i", 0.2329, 0.3802, 0.8669], ["H", "2i", 0.3196, 0.7756, 0.0062], ["H", "2i", 0.323, 0.8621, 0.3128], ["H", "2i", 0.3328, 0.0176, 0.4528], ["H", "2i", 0.4288, 0.361, 0.0362], ["H", "2i", 0.4227, 0.0219, 0.9059], ["H", "2i", 0.4247, 0.7314, 0.7442], ["H", "2i", 0.4867, 0.3813, 0.5378], ["H", "2i", 0.4837, 0.967, 0.6197], ["O", "2i", 0.1734, 0.0529, 0.2481], ["O", "2i", 0.313, 0.5892, 0.2827], ["O", "2i", 0.4665, 0.6643, 0.1068], ["N", "2i", 0.3635, 0.3777, 0.1113], ["S", "2i", 0.0274, 0.7259, 0.9417], ["S", "2i", 0.433, 0.5728, 0.1983]], "relaxed_in": "r²SCAN+rVV10", "starting_structure": "a measured one from the Crystallography Open Database"}, "values": {"band_gap_eV": 3.35, "gap_type": "direct", "valence_top_at": "zone-boundary point k = (0.5, −0.5, 0)", "conduction_bottom_at": "zone-boundary point k = (0.5, −0.5, 0)", "least_direct_gap_eV": 3.35, "band_gap_with_spin_orbit_eV": 3.35}, "ground_state": {"method": "r²SCAN+rVV10", "program": "dft", "energy_above_hull_meV_per_atom": 228, "band_gap_eV": 2.65, "magnetic_order": "none"}, "notes_on_the_results": {"notes": ["The valence bands are as high at the zone-boundary point k = (0.5, 0, −0.5), to within 0.01 eV.", "Spin–orbit coupling doesn't change the gap in r²SCAN on this structure, and so is taken not to change HSE06's.", "The remaining notes are on the crystal's structure and ground state.", "Its volume ends 7% smaller than in the measured structure from which it began. The calculation leaves out thermal and zero-point expansion."]}, "run_times": {"this_property": ["HSE06 single point with band energies (74 atoms, 12 k-points, bands at 6 k-points): 23 s on 32 vCPUs (AMD EPYC).", "r²SCAN single point, 2 runs (74 atoms): 18 s (18 k-points) and 26 s (60 k-points) on 16 vCPUs.", "r²SCAN single point with band energies, 3 runs (74 atoms, 18 k-points): from 20 s (bands at 15 k-points) to 56 s (bands at 70 k-points) on 16 vCPUs (Intel Xeon), summing to 1.9 min.", "r²SCAN+SOC single point with band energies (74 atoms, 18 k-points, with a search for the band edges over many further k-points): 62 s on 16 vCPUs (Intel Xeon).", "Together these used 71 vCPU-minutes.", "Of these, the runs added for a study of the band edges with spin–orbit coupling (methods run: r²SCAN, r²SCAN+SOC) used 59 vCPU-minutes.", "A calculation may also rest on runs that weren't added for it."]}}